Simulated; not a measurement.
{"formula": "Cu3Au2Zn6", "space_group": "Imm2", "property": "Bader charges", "method": {"name": "r²SCAN, with Bader's analysis of the density", "program": "our DFT code", "known_error": "In our tests on over 100 crystals, our DFT code's and VASP's mean charges of an element differed by 0.01 e in the median, and by about 0.3 e at most, in perchlorates, where our DFT code's match a calculation with all the electrons."}, "notes": ["Sites are numbered by element in the order of the structure's list, and are given only where an element's atoms differ by 0.05 e or more.", "A Bader charge is not an oxidation state: in a salt it's usually smaller, and in an alloy it also counts how the atoms share the space.", "Our own script averages the atoms' charges, and gives any maximum of the density on a bond between two like atoms of a non-metal or metalloid to those atoms.", "Electrons between the atoms, as in an electride, count as an atom's unless the density has a maximum there.", "The values leave out spin–orbit coupling."], "structure": {"cell": {"a": 4.117, "b": 10.533, "c": 7.242}, "sites": [["Cu", "2a", 0, 0, 0], ["Cu", "4d", 0, 0.1181, 0.314], ["Au", "4d", 0, 0.3668, 0.3522], ["Zn", "2a", 0, 0, 0.6394], ["Zn", "2b", 0, 0.5, 0.6943], ["Zn", "4d", 0, 0.2494, 0.6718], ["Zn", "4d", 0, 0.3393, 0.9956]], "relaxed_in": "r²SCAN", "starting_structure": "a calculated one from the Alexandria database"}, "values": {"mean_charges_e": {"Cu": -0.04, "Au": -0.7, "Zn": 0.26}, "charges_of_unlike_sites_e": {"Cu1": 0.11, "Cu2": -0.12, "Zn1": 0.31, "Zn2": 0.22, "Zn3": 0.27, "Zn4": 0.23}, "mean_basin_volumes_Å3": {"Cu": 12.9, "Au": 20.4, "Zn": 12.9}}, "ground_state": {"method": "r²SCAN", "program": "our DFT code", "energy_above_hull_meV_per_atom": 65, "magnetic_order": "none"}, "notes_on_the_results": {"notes": ["The remaining notes are on the crystal's structure and ground state.", "The crystal's relaxation began in space group C2 with 11 atoms in the primitive cell, and ended within 0.03 Å of the higher symmetry of space group Imm2."]}, "run_times": {"this_property": ["Our DFT code, r²SCAN single point with Bader charges (11 atoms, 540 k-points): 32 s on 16 vCPUs (AMD EPYC)."]}}